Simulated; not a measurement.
{"formula": "SnF4", "space_group": "I4/mmm", "property": "relaxed structure and ground state", "method": {"name": "r²SCANh", "program": "dft", "in_general": "The crystal is relaxed with density functional theory in a plane-wave PAW code, using r²SCANh, a hybrid of r²SCAN with a tenth of exact exchange, with spin. DFT starts from a learned potential's guess (PET-MAD or PET-OMat) where that lies near the starting structure, and from the starting structure too where the guess goes far. A few collinear magnetic orders are tried wherever a moment survives, and the relaxation keeps the starting symmetry unless such an order lowers it. All this is at 0 K, for perfectly ordered crystals, without zero-point energy, spin–orbit coupling, a Hubbard U or long-range dispersion forces. Here r²SCAN relaxes each crystal first and searches its magnetic orders. r²SCANh then relaxes it again on a coarser k-mesh, and its energy is corrected to the usual mesh by the change that r²SCAN shows between the two. That leaves an error of about 2 meV per atom in an insulator, and up to 20 in a metal. Where both functionals give a crystal no moments and a gap of over 0.15 eV, and r²SCAN shows that the coarser mesh displaces its structure, that is corrected in the same way."}, "values": {"volume_Å3_per_atom": 12.95, "density_g_per_cm3": 4.99, "formation_energy_eV_per_atom": -2.646, "band_gap_eV": 5.38, "least_direct_gap_eV": 5.6, "magnetic_order": "none"}, "structure": {"cell": {"a": 4.062, "c": 7.849}, "sites": [["Sn", "2a", 0, 0, 0], ["F", "4c", 0, 0.5, 0], ["F", "4e", 0, 0, 0.2396]], "relaxed_in": "r²SCANh", "starting_structure": "a measured one from the Crystallography Open Database", "before_relaxation": {"space_group": "I4/mmm", "cell": {"a": 4.05, "c": 7.93}, "sites": [["Sn", "2a", 0, 0, 0], ["F", "4c", 0, 0.5, 0], ["F", "4e", 0, 0, 0.237]]}}, "measured": ["Measured at an unlisted temperature: a = 4.050 Å and c = 7.930 Å (Naturwissenschaften 49, 254, 1962; COD 1528582). The relaxed volume is 0.4% smaller. In the measured cell, the relaxed fractional coordinates put every atom within 0.03 Å of its measured place."], "notes_on_the_results": {"notes": ["Relaxed SnF₄: space group I4/mmm, 5 atoms in the primitive cell, 12.95 Å³ per atom, 4.99 g/cm³", "Neighbours: Sn has 6 F (2 at 1.88 and 4 at 2.03 Å) [SnF₆ octahedron]. F1 has 2 Sn at 2.03 Å (180° apart). F2 has 1 Sn at 1.88 Å.", "The strongest bonds, judged by their lengths, form layers, and the shortest contact between those is F–F at 2.88 Å.", "Formation energy: −2.646 eV per atom, from grey Sn (space group Fd-3m) and F₂ molecules.", "Magnetism: no moments.", "r²SCAN had relaxed the crystal to 13.08 Å³ per atom.", "Band gap (r²SCANh): 5.38 eV, indirect, from the zone-boundary point k = (0.5, 0.5, 0) to Γ. The least direct gap is 5.60 eV, at Γ. On this structure r²SCAN's gap is 4.29 eV, and its least direct gap is 4.52 eV. Here k is in the reciprocal axes of the conventional cell."]}, "run_times": {"this_calculation": ["r²SCAN single point, 3 runs (5 atoms): from 3 s (75 k-points) to 5 s (128 k-points, spin-polarised) on 4 vCPUs, summing to 12 s.", "r²SCAN relaxation, 2 runs (5 atoms): 5 s (600 k-points, 2 steps) and 14 s (128 k-points, 7 steps) on 4 vCPUs.", "r²SCANh relaxation (5 atoms, 75 k-points, 7 steps): 11 s on 16 vCPUs (AMD EPYC).", "r²SCAN single point with band energies, 2 runs (5 atoms, 128 k-points): 4 s (bands at 90 k-points) and 8 s (bands at 7 k-points) on 4 vCPUs.", "r²SCANh single point with band energies (5 atoms, 75 k-points, bands at 1 k-point): 5 s on 16 vCPUs (AMD EPYC).", "Together these used 7.1 vCPU-minutes."]}}